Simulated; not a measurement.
{"series": "MoO(acac)2(OH)* → MoO2(acac)2* + H* (acac is acetylacetonate, C5H7O2), on the clean faces of conductors", "what_changes": "the face", "about": "These values are gathered from the members' own records, and the series may have further members that aren't given here. A pair of members is compared in the methods that have both. The methods disagree on it if two put it in opposite orders, each by more than any stated margin, and it's otherwise too close to tell if one is within that margin. Signs are counted likewise. A percentage is null where the mean size is within the margin. Agreement between methods doesn't show that they're right.", "quantities": [{"quantity": "the reaction's energy, in eV", "methods_and_checks": ["Plane-wave PAW DFT. rev-vdW-DF2 made the structures and vibrations, from starts that learned potentials proposed, and r²SCAN+rVV10, optB88-vdW and RPBE are single points on those structures. optB88-vdW is close kin to rev-vdW-DF2, so their agreement shows little, and RPBE has no dispersion, so it binds large fragments too weakly. A star marks what is adsorbed. Each fragment is alone in its cell on a clean face, where a film that grows is crowded and rough. Energies are electronic, with no zero-point energy unless they say so. Against 9 binding energies of H, O and small molecules on Ru, Rh and Ir, derived from measurements, the mean absolute error was 0.33 eV (29% of the mean size) in rev-vdW-DF2, 0.49 (43%) in r²SCAN+rVV10, 0.33 (29%) in optB88-vdW and 0.29 (25%) in RPBE. In rev-vdW-DF2, all of them were too strong. RPBE's error is mostly that of NH₃ and two alkanes, which it binds too weakly or not at all. In rev-vdW-DF2, 7 differences between them of over 0.2 eV (0.61 on average) were 25% off, and 100% had the right sign. So rev-vdW-DF2 missed our pass mark (0.2 eV and 25%, with differences under 50% off and 85% right in sign). Trends between faces are barely tested. No measured case had a halogen, a precursor or a large ligand, or was on Mo or a compound. In all 26 whole reactions that were checked against tabulated enthalpies (of metal halides, carbonyls and RuO₄), all four methods put the way from the gaseous precursor to the film too far uphill, by a mean 1.6 to 1.9 eV a molecule (47% to 57% of the mean size). Their spread doesn't show this error, and how it's shared among the steps is unknown."], "members": [{"member": "Mo(110)", "r²SCAN+rVV10": -0.09, "optB88-vdW": -0.44, "RPBE": -1.15}, {"member": "Mo(111)", "rev-vdW-DF2": 0.38, "r²SCAN+rVV10": 0.43, "optB88-vdW": 0.24, "RPBE": -0.17}, {"member": "Mo(321)", "rev-vdW-DF2": -0.25, "r²SCAN+rVV10": -0.25, "optB88-vdW": -0.34, "RPBE": -0.48}]}, {"quantity": "the barrier, as the rise from the reactants to the highest of them, the top and the products, in eV", "methods_and_checks": ["Plane-wave PAW DFT. rev-vdW-DF2 made the structures and vibrations, from starts that learned potentials proposed, and r²SCAN+rVV10, optB88-vdW and RPBE are single points on those structures. optB88-vdW is close kin to rev-vdW-DF2, so their agreement shows little, and RPBE has no dispersion, so it binds large fragments too weakly. A star marks what is adsorbed. Each fragment is alone in its cell on a clean face, where a film that grows is crowded and rough. Energies are electronic, with no zero-point energy unless they say so. Against 15 barriers of small molecules on Ru, Rh, Ir and NiAl, derived from measurements (three are those of functionals that match molecular beams, one of them RPBE), the mean absolute error was 0.41 eV (46% of the mean size) in rev-vdW-DF2, 0.50 (55%) in r²SCAN+rVV10, 0.35 (39%) in optB88-vdW and 0.16 (18%) in RPBE. On average rev-vdW-DF2 put the 7 from the gas 0.56 eV (77%) too low, the 5 splittings on the surface 0.29 eV (31%) too low and the 3 recombinations 0.28 eV (22%) too high. In rev-vdW-DF2, 29 differences between them of over 0.2 eV (0.87 on average) were 58% off, and 86% had the right sign. So rev-vdW-DF2 missed our pass mark (0.2 eV and 25%, with differences under 50% off and 85% right in sign). RPBE met it. Trends between faces are barely tested. No measured case had a halogen, a precursor or a large ligand, or was on Mo or a silicide. In all 26 whole reactions that were checked against tabulated enthalpies (of metal halides, carbonyls and RuO₄), all four methods put the way from the gaseous precursor to the film too far uphill, by a mean 1.6 to 1.9 eV a molecule (47% to 57% of the mean size). Their spread doesn't show this error, and how it's shared among the steps is unknown."], "members": [{"member": "Mo(110)", "note": "The top had the program's warning on its electronic state: unconfirmed state. The minimum just after the top lies 0.24 eV below the products apart, so the way back from there is that much higher.", "rev-vdW-DF2": 1.25, "r²SCAN+rVV10": 1.29, "optB88-vdW": 1.16, "RPBE": 1.16}, {"member": "Mo(111)", "rev-vdW-DF2": 1.75, "r²SCAN+rVV10": 2.01, "optB88-vdW": 1.72, "RPBE": 1.31}, {"member": "Mo(321)", "note": "The minimum just after the top lies 0.49 eV below the products apart, so the way back from there is that much higher.", "rev-vdW-DF2": 0.8, "r²SCAN+rVV10": 0.91, "optB88-vdW": 0.7, "RPBE": 0.42}], "agreement": {"margin": 0.05, "all methods but RPBE": {"on_each_member's_sign": {"agree": 3, "disagree": 0}, "on_each_pair's_order": {"agree": 3, "disagree": 0}}, "all methods": {"on_each_member's_sign": {"agree": 3, "disagree": 0}, "on_each_pair's_order": {"agree": 3, "disagree": 0}}, "r²SCAN+rVV10 against rev-vdW-DF2": {"on_each_member's_sign": {"agree": 3, "disagree": 0}, "on_each_pair's_order": {"agree": 3, "disagree": 0}, "mean_difference": 0.137, "mean_absolute_difference_as_percent_of_the_mean_size": 10.8, "mean_absolute_difference_in_changes_between_members_as_percent_of_their_mean_size": 23.2}, "optB88-vdW against rev-vdW-DF2": {"on_each_member's_sign": {"agree": 3, "disagree": 0}, "on_each_pair's_order": {"agree": 3, "disagree": 0}, "mean_difference": -0.0733, "mean_absolute_difference_as_percent_of_the_mean_size": 5.8, "mean_absolute_difference_in_changes_between_members_as_percent_of_their_mean_size": 7.4}, "RPBE against rev-vdW-DF2": {"on_each_member's_sign": {"agree": 3, "disagree": 0}, "on_each_pair's_order": {"agree": 3, "disagree": 0}, "mean_difference": -0.303, "mean_absolute_difference_as_percent_of_the_mean_size": 23.9, "mean_absolute_difference_in_changes_between_members_as_percent_of_their_mean_size": 36.8}}}]}